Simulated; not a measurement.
{"material": "amorphous Mg₁O₀.₆₁N₀.₂₆ on GaN", "family": "amorphous insulators on GaN and silicon carbide", "design": {"channel": "GaN", "host": "Mg", "guest": null, "share": 0.1, "nitrogen": 0.3}, "what": "band alignment of amorphous Mg₁O₀.₆₁N₀.₂₆ on GaN(0001)", "method": "The line-up is the mean of 10 stacks in r²SCAN, and the insulator's edges are the median of 6 vibrating cells in dielectric-dependent PBE0. All were quenched with the learned potential PET-MAD. The channel's edges are HSE06's, with spin–orbit coupling. The code is our DFT code, but for the channel's lattice and spin–orbit shift and the permittivity, which are VASP's. The interfaces are abrupt, with no interlayer. A stack has a gap if r²SCAN gives it over 0.3 eV at its one k-point. The others are averaged in, and the barriers are unsound if they are the majority. The optical permittivity is from r²SCAN in VASP.", "check_against_measurements": {"summary": "Barriers for holes were compared with 18 photoemission values from three groups, mostly of simple oxides on GaN. A change of insulator within one group's values was 0.63 eV off, against 1.03 eV for predicting no change, but among the metal oxides alone it was hardly better than predicting no change. Barriers for electrons failed the same check (1.6 eV off, no better than no change), and oxynitrides, the interface's own dipole and the other properties are unchecked.", "properties": {"barrier for holes": {"bar": "missed, with an error in a change of 0.63 eV, where 0.5 was allowed and predicting no change gives 1.03", "least_change_taken_as_resolved": "0.65 eV"}}, "failed": {"barrier for electrons": "an error in a change of 1.63 eV, against a bar of 0.50 and 1.60 for predicting no change"}}, "known_limit": "Against 12 measured cases on GaN and SiC, ten of this method's conduction edges were within about 0.8 eV, as often high as low. MgO's was about 3 eV too low, and that of an oxide of Al and Ti 1.5 eV too high. So a change in the barrier for electrons between insulators was no better than predicting none.", "caveats": ["By our own rule, a cell is partly crystallised if its cations' strongest Bragg peak is over half a perfect crystal's. Glassy ones have 0.15 to 0.4 of it, and some lie between.", "The hybrid's gaps of these glasses can miss those of real films by about 2 eV either way. Silica's is 9.9 eV against a measured 8.9 (Afanas'ev and Stesmans, 2000), and MgO's barriers on GaN are 2.3 eV for holes and 0.1 for electrons, against a measured 1.2 and 2.8 (Supardan and colleagues, 2019)."], "why_null": "On GaN, this method put the conduction edge about 3 eV too low for MgO, and 1.5 eV too high for an oxide of Al and Ti, so it gives no barrier for electrons for insulators like those.", "against_photoemission": "This very pair wasn't compared. In the check's MgO on GaN, the insulator's conduction edge over the channel's valence edge is 2.91 eV below one group's measured value, and the barrier for holes is 1.12 eV above one group's measured value. Nitrogen moves the valence edge, and this design may miss by another amount.", "percent_of_stacks_with_a_gap": 100.0, "channel_gap_ev": 3.154, "values": {"electron_barrier_ev": null, "hole_barrier_ev": 0.145, "insulator_gap_ev": 3.254, "density_g_cm3": 2.766, "optical_permittivity": 3.708}, "standard_errors_of_sampling": {"electron_barrier_ev": null, "hole_barrier_ev": 0.102, "insulator_gap_ev": 0.13, "density_g_cm3": 0.023, "optical_permittivity": 0.009}, "partly_crystallised_but_counted_with_the_rest": {"stacks": "0 of 10", "cells_of_the_glass": "0 of 6"}, "definitions": "The barrier for holes is the channel's valence edge less the insulator's, and that for electrons is the insulator's conduction edge less the channel's. By our own rule, the glass's valence edge passes over one filled level for every 20 anions, which in oxides usually puts it 0.2 to 0.7 eV under the highest, and with nitrogen can put it further. Its conduction edge passes over up to as many empty levels that are spread over fewer than ten atoms.", "run_times": ["r²SCAN and HSE06 on the channel's crystal in our DFT code (4 atoms): 11 s on 16 vCPUs (Intel Xeon).", "melt, quench and vibrations of the glass with PET-MAD, 6 runs (140 atoms): 3,152 to 3,461 s each on 4 vCPUs (AMD EPYC).", "r²SCAN relaxation of the glass in our DFT code, 6 runs (140 atoms): 93 to 361 s each on 16 vCPUs (AMD EPYC).", "levels of the glass in our DFT code, once with HSE06 and twice with dielectric-dependent PBE0, 6 runs (140 atoms): 344 to 725 s each on 16 vCPUs (AMD EPYC, Intel Xeon).", "melt and quench of the insulator on the channel with PET-MAD, 10 runs (322 atoms): 1,513 to 9,881 s each on 16 vCPUs (AMD EPYC).", "r²SCAN relaxation of the stack in our DFT code, 10 runs (412 atoms): 320 to 718 s each on 16 vCPUs (AMD EPYC, Intel Xeon)."]}